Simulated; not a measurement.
{"formula": "Y5ZrRh6", "space_group": "Immm", "property": "Bader charges", "method": {"name": "r²SCAN, with Bader's analysis of the density", "program": "our DFT code", "known_error": "In our tests on over 100 crystals, our DFT code's and VASP's mean charges of an element differed by 0.01 e in the median, and by about 0.3 e at most, in perchlorates, where our DFT code's match a calculation with all the electrons."}, "notes": ["Sites are numbered by element in the order of the structure's list, and are given only where an element's atoms differ by 0.05 e or more.", "A Bader charge is not an oxidation state: in a salt it's usually smaller, and in an alloy it also counts how the atoms share the space.", "Our own script averages the atoms' charges, and gives any maximum of the density on a bond between two like atoms of a non-metal or metalloid to those atoms.", "Electrons between the atoms, as in an electride, count as an atom's unless the density has a maximum there."], "values": {"mean_charges_e": {"Y": 1.61, "Zr": 1.62, "Rh": -1.61}, "charges_of_unlike_sites_e": {"Rh1": -1.55, "Rh2": -1.64}, "mean_basin_volumes_Å3": {"Y": 14.5, "Zr": 13.9, "Rh": 24.8}}, "structure": {"cell": {"a": 4.794, "b": 6.81, "c": 14.388}, "sites": [["Y", "2a", 0, 0, 0], ["Y", "4i", 0, 0, 0.332], ["Y", "4j", 0.5, 0, 0.1659], ["Zr", "2d", 0.5, 0, 0.5], ["Rh", "4h", 0, 0.2329, 0.5], ["Rh", "8l", 0, 0.2592, 0.1596]], "relaxed_in": "r²SCAN", "starting_structure": "a calculated one from the Alexandria database"}, "ground_state": {"method": "r²SCAN", "program": "our DFT code", "energy_above_hull_meV_per_atom": 9, "magnetic_order": "none"}, "run_times": {"this_property": ["Our DFT code, r²SCAN single point with Bader charges (12 atoms, 432 k-points): 13 s on 16 vCPUs (AMD EPYC)."]}}